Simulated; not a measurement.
{"formula": "C10H8Dy2N4O14S", "space_group": "C2/c", "property": "point defect", "of": {"defect": "F on O's site", "site": ["O", "8f", 0.2385, 0.4012, 0.6809]}, "method": {"name": "DD-RSH-CAM supercell at one k-point, with the atoms held where r²SCAN+rVV10 left them after a search in PBEsol, and corrected for its size", "program": "VASP 6.6.1, with our DFT code for the band gap and the permittivities, and pydefect 0.10.1 for the correction", "known_error": "Seventeen donors' levels were 0.19 eV from measured ones on average, but the six deeper than 0.1 eV were 0.4 off and the worst 1.7."}, "notes": ["VASP then ran DD-RSH-CAM on two of the defect's structures and on the perfect cell, with the atoms held. Those are the states that were stable in r²SCAN or might become so, and the hybrid hasn't tested any other charge. The valence-band top is the perfect cell's highest level, moved by r²SCAN's step from its k-point to the true top, and the gap of 6.3 eV is DD-RSH-CAM's by our DFT code. The 4f electrons of Dy are held in the core, so any band edge, level or trapping that they would bring is left out. DD-RSH-CAM's share of exact exchange falls from 100% at short range to 36% at long range, which is the inverse of the crystal's electronic permittivity, and is half way between at 0.4 Å.", "Only the nearest neighbours are listed, so longer bonds may be left out.", "In our tests on nine oxides of Zn, Cd or main-group metals, DD-RSH-CAM's gap was always wider than the measured one, by 0.7 eV on average. So this gap may be too wide, and levels may lie nearer one edge or both than is given.", "The remaining notes are on the crystal's structure and ground state.", "Dy is calculated as trivalent, with its 4f electrons held in the core, so their moment and levels are left out. Its PAW file is pslibrary's, regenerated with an added f projector that was set by agreement with VASP.", "The gap in r²SCAN+rVV10 is usually too narrow, but the 4f levels that are left out, above all Pr's and Tb's, can really lie inside a wide gap, and make the real one narrower still."], "caution": "Some of these results are doubtful; see the notes after them.", "structure": {"cell": {"a": 20.935, "b": 6.584, "c": 12.869, "beta": 108.91}, "sites": [["Dy", "8f", 0.1474, 0.0662, 0.2858], ["C", "8f", 0.0823, 0.4764, 0.0876], ["C", "8f", 0.1261, 0.3894, 0.9596], ["C", "8f", 0.1322, 0.2323, 0.0337], ["C", "8f", 0.1543, 0.4241, 0.8696], ["C", "8f", 0.1646, 0.0318, 0.0446], ["O", "8f", 0.0413, 0.1101, 0.6999], ["O", "8f", 0.0493, 0.1426, 0.333], ["O", "8f", 0.1599, 0.3958, 0.3424], ["O", "8f", 0.173, 0.2744, 0.8255], ["O", "8f", 0.169, 0.0627, 0.633], ["O", "8f", 0.186, 0.041, 0.4728], ["O", "8f", 0.2385, 0.4012, 0.6809], ["N", "8f", 0.0939, 0.4591, 0.4961], ["N", "8f", 0.1054, 0.2897, 0.1134], ["H", "8f", 0.058, 0.4297, 0.6327], ["H", "8f", 0.0795, 0.3244, 0.4563], ["H", "8f", 0.2203, 0.4089, 0.7416], ["H", "8f", 0.2154, 0.2785, 0.6426], ["S", "4e", 0, 0.013, 0.25]], "relaxed_in": "r²SCAN+rVV10", "starting_structure": "a measured one from the Crystallography Open Database"}, "values": {"host_band_gap_eV": 6.32, "stable_charges": null, "transition_levels": [{"charges": "+1/-1", "above_valence_band_eV": null, "below_conduction_band_eV": null}]}, "ground_state": {"method": "r²SCAN+rVV10", "program": "our DFT code", "energy_above_hull_meV_per_atom": 103, "magnetic_order_without_4f_moments": "none"}, "notes_on_the_results": {"notes": ["Charges from +3 to −1 were calculated, in a supercell of 156 atoms whose images lie 11.0 Å apart. There, at one mean-value k-point, away from Γ, VASP relaxed 19 defect structures with PBEsol, and then, with r²SCAN+rVV10, the best at each charge that the defect held. A relaxation stops, often at its first step in the second functional, once it is predicted to gain under 4 meV more in the first or 8 meV in the second, and that gain is counted. One that runs out of steps may have up to 50 meV left. The size correction (after Kumagai and Oba) uses a static permittivity of 4.7 to 6.1 by axis. Of three sites it is on the one that is lowest at a charge of +1, by 0.99 and 1.15 eV in PBEsol. Its other charges were started only there, and on another site its levels may differ. Of the seven sites that O has, only three were calculated.", "The study in r²SCAN has these doubts. At a charge of −1, but for the move of the conduction-band bottom to HSE06's, electrons are bound hardly more deeply than in the perfect crystal, if at all, and may lie on the host. So that charge isn't counted. Whether a charge more negative than +1 is stable isn't known, since that turns on an energy that this method can't give. The hybrid ran only on its structures, so a level beside a charge of −1 isn't settled here either.", "As the Fermi level rises through the gap, the defect's charge seems to go from +1 to −1. (+1/−1) isn't settled: at a charge of 0, the search for a trapped electron found only one that has at most a quarter of its orbital on any one atom, and whose depth this method can't give. Such a carrier can still be a small polaron that one atom shares with its neighbours. By r²SCAN or r²SCAN+rVV10, with the self-interaction taken out, most that we examined had over two thirds of their orbital on seven atoms. Whatever that state's energy, the charges +1 and −1 cross 4.47 eV above the valence-band top and 1.85 eV below the conduction-band bottom, so the donor level is at least that deep. The charge of −1 may not be stable at all, since the state at a charge of 0 may lie lower.", "Counting from the valence-band top, the study from r²SCAN+rVV10's energies, in HSE06's gap of 4.5 eV, has (+1/−1) unsettled at 3.35 eV. Not all of that study's levels are settled.", "At a charge of +1, it has 2 H at 1.42 Å, where O had 2 H at 0.98 Å, and lies 0.3 Å off the site, and 2 H atoms have moved 0.6 to 0.7 Å away from the defect's site. At a charge of −1, it has 1 H at 2.01 Å and 1 Dy at 2.06 Å, where O had 2 H at 0.98 Å (of which 1 H is now 2.65 Å away), and lies 0.7 Å off the site, and 2 H atoms have moved 1.6 Å off their sites.", "At a charge of +1, DD-RSH-CAM leaves a force of 1.9 eV/Å, net of any in the perfect cell, on an atom, so that state might gain up to some tenths of an eV by relaxing."]}, "run_times": {"this_property": ["Our DFT code, r²SCAN DFPT permittivity and Born charges with their ground state (78 atoms, 16 k-points): 14 min on 16 vCPUs (Intel Xeon).", "Our DFT code, RPA@r²SCAN dielectric matrix at one q-point with its ground state (78 atoms, 3 k-points, 3,500 empty bands, 100 eV screening cutoff): 8.5 min on 16 vCPUs (Intel Xeon).", "Our DFT code, DD-RSH-CAM single point (78 atoms, 9 k-points): 4.4 min on 32 vCPUs (Intel Xeon).", "Our DFT code, DD-RSH-CAM's screened stand-in single point with band energies (78 atoms, 9 k-points, bands at 1 k-point): 6.4 min on 32 vCPUs (Intel Xeon).", "Our DFT code, r²SCAN single point, 2 runs (78 atoms): 14 s (16 k-points) and 15 s (60 k-points) on 16 vCPUs.", "Our DFT code, r²SCAN single point with band energies, 3 runs (78 atoms): from 14 s (16 k-points, bands at 5 k-points) to 19 s (30 k-points, bands at 4 k-points) on 16 vCPUs, summing to 52 s.", "Our DFT code, HSE06 single point with band energies (78 atoms, 9 k-points, bands at 1 k-point): 4.7 min on 32 vCPUs (Intel Xeon).", "Our DFT code, r²SCAN DFPT Γ-point phonons, permittivity and Born charges with their ground state (78 atoms, 16 k-points): 2.7 h on 16 vCPUs (AMD EPYC).", "pydefect, finite-size charge corrections, 30 runs: 2 to 6 s each on 4 vCPUs, summing to 91 s.", "Its runs, timed or not, include those on the perfect crystal, and the semilocal search for the defect's structures."]}}